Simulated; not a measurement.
{"formula": "KNO3", "space_group": "Pnma", "property": "relaxed structure and ground state", "method": {"name": "r²SCAN", "program": "dft", "in_general": "The crystal is relaxed with density functional theory in a plane-wave PAW code, using r²SCAN, a meta-GGA functional, with spin. DFT starts from a learned potential's guess (PET-MAD or PET-OMat) where that lies near the starting structure, and from the starting structure too where the guess goes far. A few collinear magnetic orders are tried wherever a moment survives, and the relaxation keeps the starting symmetry unless such an order lowers it. All this is at 0 K, for perfectly ordered crystals, without zero-point energy, spin–orbit coupling, a Hubbard U or long-range dispersion forces."}, "values": {"volume_Å3_per_atom": 15.52, "density_g_per_cm3": 2.16, "formation_energy_eV_per_atom": -1.059, "cohesive_energy_eV_per_atom": 3.89, "band_gap_eV": 3.51, "least_direct_gap_eV": 3.51, "magnetic_order": "none"}, "structure": {"cell": {"a": 6.226, "b": 5.421, "c": 9.198}, "sites": [["K", "4c", 0.2457, 0.25, 0.0836], ["N", "4c", 0.0915, 0.25, 0.7462], ["O", "4c", 0.095, 0.25, 0.6099], ["O", "8d", 0.0917, 0.0496, 0.8144]], "relaxed_in": "r²SCAN", "starting_structure": "a measured one from the Crystallography Open Database", "before_relaxation": {"space_group": "Pnma", "cell": {"a": 6.431, "b": 5.414, "c": 9.166}, "sites": [["K", "4c", 0.2432, 0.25, 0.0834], ["N", "4c", 0.0848, 0.25, 0.7452], ["O", "4c", 0.0893, 0.25, 0.6098], ["O", "8d", 0.0849, 0.0508, 0.8134]]}}, "measured": ["Measured at 298 K: a = 6.431 Å, b = 5.414 Å and c = 9.166 Å (Nimmo and Lucas, Journal of Physics C Solid State Physics, 1973; COD 9012754). The relaxed volume is 2.7% smaller. In the measured cell, the relaxed fractional coordinates put every atom within 0.05 Å of its measured place."], "notes_on_the_results": {"notes": ["Relaxed KNO₃: space group Pnma, 20 atoms in the primitive cell, 15.52 Å³ per atom, 2.16 g/cm³", "Neighbours: K has 9 O at 2.81 to 2.90 Å. N has 3 O at 1.25 Å. O1 has 1 N at 1.25 Å and 3 K (1 at 2.81 and 2 at 2.90 Å). O2 has 1 N at 1.25 Å and 3 K (1 at 2.82, 1 at 2.86 and 1 at 2.87 Å).", "Formation energy: −1.059 eV per atom, from bcc K (space group Im-3m), N₂ molecules and O₂ molecules.", "Magnetism: no moments survive from a start with parallel spins.", "Band gap (r²SCAN): 3.51 eV, direct, at Γ."]}, "run_times": {"this_calculation": ["r²SCAN single point, 2 runs (20 atoms): 9 s (36 k-points, spin-polarised) and 9 s (120 k-points) on 4 vCPUs (AMD EPYC).", "r²SCAN relaxation (20 atoms, 36 k-points, 7 steps): 6 s on 16 vCPUs (AMD EPYC).", "r²SCAN single point with band energies (20 atoms, 36 k-points, bands at 73 k-points): 6 s on 16 vCPUs (AMD EPYC).", "r²SCAN single point with band energies (20 atoms, 36 k-points, bands at 11 k-points): 5 s on 4 vCPUs (AMD EPYC).", "Together these used 4.7 vCPU-minutes."]}}